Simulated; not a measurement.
{"formula": "Fe2O(PO4)", "space_group": "C2/c", "property": "magnetocrystalline anisotropy and orbital moments", "method": {"name": "r²SCAN with spin–orbit coupling, by second variation with a local stand-in for r²SCAN's exchange–correlation kernel in the spins' response", "program": "dft", "known_error": "On insulators with first-row d³ or high-spin d⁵ ions in our tests, it missed the measured anisotropy by up to 0.35 meV per magnetic atom."}, "notes": ["These values belong to the calculated collinear order, which may well not be the real one, and another order would have others.", "Orbital moments are means over a site's atoms, within atomic spheres, in second variation, and positive where parallel to the atom's spin.", "The finest k-mesh has 600 points, with 106 empty bands and a smearing of 0.05 eV.", "The anisotropy is for 0 K, and includes the dipolar energy. We haven't tested the orbital moments against measurements.", "The remaining notes are on the crystal's structure and ground state.", "In our tests on oxides, the gap in r²SCAN with a U missed measured ones by 0.5 eV on average, and was about as often too wide as too narrow.", "r²SCAN+U can choose the wrong magnetic order, or give one to a crystal that really has none."], "caution": "Some of these results are doubtful; see the notes after them.", "values": {"anisotropy_constant_MJ_per_m3": 0.52, "anisotropy_energy_meV_per_magnetic_atom": 0.15, "easy_axis": "[0.58 0 1]", "direction_is_clear_of_the_known_error": false, "orbital_moments_μB": {"spins along [0.58 0 1]": {"Fe1": 0.029, "Fe2": 0.039}, "spins along b": {"Fe1": 0.02, "Fe2": 0.025}}}, "structure": {"cell": {"a": 7.598, "b": 7.594, "c": 7.279, "beta": 121.05}, "sites": [["Fe", "4a", 0, 0, 0], ["Fe", "4c", 0.25, 0.25, 0], ["P", "4e", 0, 0.3753, 0.25], ["O", "4e", 0, 0.8872, 0.25], ["O", "8f", 0.0379, 0.2571, 0.1031], ["O", "8f", 0.1878, 0.4951, 0.3738]], "relaxed_in": "r²SCAN+U (U = 2.5 eV on Fe)", "starting_structure": "a measured one from the Crystallography Open Database"}, "ground_state": {"method": "r²SCAN+U", "program": "dft", "energy_above_hull_meV_per_atom": 2, "magnetic_order": "antiferromagnetic"}, "notes_on_the_results": {"notes": ["In the calculated order, spins are parallel out to 2.69 Å, and opposed in all of the Fe1–Fe1 pairs at 3.64 Å and in all of the Fe1–Fe2 pairs at 3.65 Å. An element's sites are numbered as they come in the structure. The real crystal's pattern can be another.", "Spin–orbit coupling is added to the collinear state by second variation. In r²SCAN the spin moments within atomic spheres are Fe1 ±3.74, Fe2 ±3.70, O2 ±0.08, O3 ±0.08 μB. This calculation leaves out the U, so its moments and gap differ from the ground state's. Without spin–orbit coupling, and on a rough k-mesh, the gap is about 0.3 eV.", "The easiest direction comes out as [0.58 0 1]. Spins along b cost 0.146 meV per magnetic atom more, and along [1 0 −0.13], the hardest, 0.146. The barrier between the first two is K = 0.52 MJ/m³, to within about 0.01 from the k-points and their smearing. In our tests on insulators semilocal functionals have missed by as much as this K, so which direction is easiest is in some doubt.", "In meV per magnetic atom, the energy along b less that along [0.58 0 1] is made of +0.296 from spin–orbit coupling in second variation and −0.150 from the dipolar fields of every atom's moment, an anion's too (without a sample's shape). Half the change in each element's spin–orbit energy is Fe +0.299, P +0.001, O −0.007. That splits what two elements cause together equally between them, and would add up to the first part if second order were exact."]}, "run_times": {"this_property": ["r²SCAN single point with force-theorem magnetic anisotropy, 2 runs (16 atoms, 75 k-points, spin-polarised): 54 s and 1.7 min (600-point k-mesh for the non-self-consistent bands) on 16 vCPUs (AMD EPYC).", "pymatgen, Ewald sums of magnetic dipoles: 1 s on 4 vCPUs (Intel Xeon).", "Together these used 41 vCPU-minutes."]}}